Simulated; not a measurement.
{"formula": "Ge3Ir2S3", "space_group": "R-3", "property": "infrared spectrum", "method": {"name": "r²SCAN, from the harmonic vibrations at Γ and the Born charges", "program": "dft", "known_error": "In our tests of r²SCAN on 200 measured infrared and Raman lines of 41 crystals, half of the frequencies were within 1.6% and nine in ten within 7%, soft ones worst, but no intensity was compared with a measurement."}, "notes": ["By symmetry, the optical modes are 16Ag + 16Eg, seen in Raman spectra alone; and 15Au + 15Eu, seen in infrared spectra alone.", "Only a few kinds of bond are examined in naming a mode's motion, so it may also stretch others.", "The lines are at their harmonic, transverse frequencies. Stability away from Γ wasn't calculated. Intensities are areas, averaged over directions and for a mole of the formula as it's written. A relative one has the largest as 100, and is null where symmetry forbids the line. Brackets give the direction of the field that is absorbed. Only the main shares of the kinetic energy are given.", "The values leave out spin–orbit coupling.", "The remaining notes are on the crystal's structure and ground state.", "The gap in r²SCAN is typically 20 to 30% too narrow, by our tests."], "structure": {"cell": {"a": 11.768, "c": 14.482}, "sites": [["Ge", "18f", 0.0168, 0.1781, 0.3399], ["Ge", "18f", 0.0588, 0.6, 0.6027], ["Ir", "6c", 0, 0, 0.2482], ["Ir", "18f", 0.0004, 0.4987, 0.7528], ["S", "18f", 0.0251, 0.1881, 0.8348], ["S", "18f", 0.0508, 0.596, 0.0958]], "relaxed_in": "r²SCAN", "starting_structure": "a calculated one from the Open Quantum Materials Database"}, "values": {"infrared_active_lines": 30, "strongest_line_cm-1": 206, "its_intensity_km_per_mol": 496, "total_intensity_km_per_mol": 1864, "highest_polar_longitudinal_frequency_cm-1": 386, "lines": [{"frequency_cm-1": 84, "symmetry": "Eg", "relative_intensity": null, "raman_active": true, "kinetic_energy": "Ir 56%, Ge 38%"}, {"frequency_cm-1": 85, "symmetry": "Ag", "relative_intensity": null, "raman_active": true, "kinetic_energy": "Ir 63%, Ge 30%"}, {"frequency_cm-1": 104, "symmetry": "Eg", "relative_intensity": null, "raman_active": true, "kinetic_energy": "Ir 69%, Ge 25%"}, {"frequency_cm-1": 104, "symmetry": "Ag", "relative_intensity": null, "raman_active": true, "kinetic_energy": "Ir 69%, Ge 25%"}, {"frequency_cm-1": 120, "symmetry": "Au (∥ c)", "relative_intensity": 4, "raman_active": false, "kinetic_energy": "Ge 55%, Ir 43%"}, {"frequency_cm-1": 121, "symmetry": "Au (∥ c)", "relative_intensity": 1, "raman_active": false, "kinetic_energy": "Ir 70%, Ge 27%"}, {"frequency_cm-1": 121, "symmetry": "Ag", "relative_intensity": null, "raman_active": true, "kinetic_energy": "Ge 77%, Ir 21%"}, {"frequency_cm-1": 124, "symmetry": "Eg", "relative_intensity": null, "raman_active": true, "kinetic_energy": "Ge 84%"}, {"frequency_cm-1": 124, "symmetry": "Eu (⊥ c)", "relative_intensity": 5, "raman_active": false, "kinetic_energy": "Ge 65%, Ir 31%"}, {"frequency_cm-1": 129, "symmetry": "Eu (⊥ c)", "relative_intensity": 0, "raman_active": false, "kinetic_energy": "Ir 79%, Ge 18%"}, {"frequency_cm-1": 131, "symmetry": "Eg", "relative_intensity": null, "raman_active": true, "kinetic_energy": "Ge 69%, Ir 27%"}, {"frequency_cm-1": 140, "symmetry": "Eu (⊥ c)", "relative_intensity": 3, "raman_active": false, "kinetic_energy": "Ir 49%, Ge 44%"}, {"frequency_cm-1": 141, "symmetry": "Au (∥ c)", "relative_intensity": 0, "raman_active": false, "kinetic_energy": "Ir 48%, Ge 44%"}, {"frequency_cm-1": 151, "symmetry": "Eg", "relative_intensity": null, "raman_active": true, "kinetic_energy": "Ir 84%"}, {"frequency_cm-1": 153, "symmetry": "Ag", "relative_intensity": null, "raman_active": true, "kinetic_energy": "Ir 71%, Ge 27%"}, {"frequency_cm-1": 154, "symmetry": "Eu (⊥ c)", "relative_intensity": 33, "raman_active": false, "kinetic_energy": "Ge 71%, Ir 20%"}, {"frequency_cm-1": 154, "symmetry": "Au (∥ c)", "relative_intensity": 3, "raman_active": false, "kinetic_energy": "Ge 78%"}, {"frequency_cm-1": 159, "symmetry": "Ag", "relative_intensity": null, "raman_active": true, "kinetic_energy": "Ge 68%, Ir 31%"}, {"frequency_cm-1": 161, "symmetry": "Eg", "relative_intensity": null, "raman_active": true, "kinetic_energy": "Ir 53%, Ge 38%"}, {"frequency_cm-1": 166, "symmetry": "Eu (⊥ c)", "relative_intensity": 4, "raman_active": false, "kinetic_energy": "Ge 52%, Ir 32%, S 16%"}, {"frequency_cm-1": 168, "symmetry": "Au (∥ c)", "relative_intensity": 4, "raman_active": false, "kinetic_energy": "Ir 41%, Ge 41%, S 18%"}, {"frequency_cm-1": 178, "symmetry": "Ag", "relative_intensity": null, "raman_active": true, "kinetic_energy": "Ir 64%, Ge 31%"}, {"frequency_cm-1": 185, "symmetry": "Eu (⊥ c)", "relative_intensity": 5, "raman_active": false, "kinetic_energy": "Ir 46%, Ge 40%"}, {"frequency_cm-1": 189, "symmetry": "Au (∥ c)", "relative_intensity": 4, "raman_active": false, "kinetic_energy": "Ir 47%, Ge 41%", "motion": "stretches Ir–Ge"}, {"frequency_cm-1": 206, "symmetry": "Eu (⊥ c)", "relative_intensity": 100, "raman_active": false, "kinetic_energy": "Ge 55%, Ir 38%"}, {"frequency_cm-1": 207, "symmetry": "Ag", "relative_intensity": null, "raman_active": true, "kinetic_energy": "Ge 76%, S 15%"}, {"frequency_cm-1": 208, "symmetry": "Au (∥ c)", "relative_intensity": 63, "raman_active": false, "kinetic_energy": "Ge 60%, Ir 33%"}, {"frequency_cm-1": 218, "symmetry": "Eg", "relative_intensity": null, "raman_active": true, "kinetic_energy": "Ge 58%, Ir 30%", "motion": "stretches Ir–Ge"}, {"frequency_cm-1": 221, "symmetry": "Ag", "relative_intensity": null, "raman_active": true, "kinetic_energy": "Ge 69%, Ir 26%", "motion": "stretches Ir–Ge"}, {"frequency_cm-1": 222, "symmetry": "Eg", "relative_intensity": null, "raman_active": true, "kinetic_energy": "Ge 71%, Ir 22%"}, {"frequency_cm-1": 252, "symmetry": "Eg", "relative_intensity": null, "raman_active": true, "kinetic_energy": "S 91%", "motion": "stretches Ge–S"}, {"frequency_cm-1": 254, "symmetry": "Au (∥ c)", "relative_intensity": 2, "raman_active": false, "kinetic_energy": "S 81%", "motion": "stretches Ge–S"}, {"frequency_cm-1": 259, "symmetry": "Eu (⊥ c)", "relative_intensity": 7, "raman_active": false, "kinetic_energy": "S 81%", "motion": "stretches Ge–S"}, {"frequency_cm-1": 266, "symmetry": "Ag", "relative_intensity": null, "raman_active": true, "kinetic_energy": "S 87%", "motion": "stretches Ge–S"}, {"frequency_cm-1": 269, "symmetry": "Eg", "relative_intensity": null, "raman_active": true, "kinetic_energy": "S 81%, Ge 16%", "motion": "stretches Ge–S"}, {"frequency_cm-1": 272, "symmetry": "Eu (⊥ c)", "relative_intensity": 9, "raman_active": false, "kinetic_energy": "S 72%, Ge 24%", "motion": "stretches Ge–S"}, {"frequency_cm-1": 276, "symmetry": "Au (∥ c)", "relative_intensity": 4, "raman_active": false, "kinetic_energy": "S 82%", "motion": "stretches Ge–S"}, {"frequency_cm-1": 277, "symmetry": "Eg", "relative_intensity": null, "raman_active": true, "kinetic_energy": "Ge 76%, Ir 16%", "motion": "stretches Ir–Ge"}, {"frequency_cm-1": 278, "symmetry": "Eu (⊥ c)", "relative_intensity": 38, "raman_active": false, "kinetic_energy": "Ge 64%, Ir 24%", "motion": "stretches Ir–Ge"}, {"frequency_cm-1": 278, "symmetry": "Ag", "relative_intensity": null, "raman_active": true, "kinetic_energy": "Ge 64%, S 27%", "motion": "stretches Ir–Ge"}, {"frequency_cm-1": 285, "symmetry": "Ag", "relative_intensity": null, "raman_active": true, "kinetic_energy": "S 70%, Ge 23%"}, {"frequency_cm-1": 291, "symmetry": "Au (∥ c)", "relative_intensity": 0, "raman_active": false, "kinetic_energy": "Ge 80%", "motion": "stretches Ir–Ge"}, {"frequency_cm-1": 293, "symmetry": "Au (∥ c)", "relative_intensity": 20, "raman_active": false, "kinetic_energy": "Ge 56%, Ir 25%, S 19%", "motion": "stretches Ir–Ge"}, {"frequency_cm-1": 295, "symmetry": "Ag", "relative_intensity": null, "raman_active": true, "kinetic_energy": "Ge 72%, Ir 17%", "motion": "stretches Ir–Ge"}, {"frequency_cm-1": 297, "symmetry": "Eu (⊥ c)", "relative_intensity": 0, "raman_active": false, "kinetic_energy": "Ge 77%", "motion": "stretches Ir–Ge"}, {"frequency_cm-1": 302, "symmetry": "Eg", "relative_intensity": null, "raman_active": true, "kinetic_energy": "Ge 68%, S 17%", "motion": "stretches Ir–Ge"}, {"frequency_cm-1": 322, "symmetry": "Eg", "relative_intensity": null, "raman_active": true, "kinetic_energy": "S 82%"}, {"frequency_cm-1": 322, "symmetry": "Eu (⊥ c)", "relative_intensity": 39, "raman_active": false, "kinetic_energy": "S 87%"}, {"frequency_cm-1": 329, "symmetry": "Ag", "relative_intensity": null, "raman_active": true, "kinetic_energy": "S 88%"}, {"frequency_cm-1": 339, "symmetry": "Au (∥ c)", "relative_intensity": 0, "raman_active": false, "kinetic_energy": "S 89%"}, {"frequency_cm-1": 343, "symmetry": "Ag", "relative_intensity": null, "raman_active": true, "kinetic_energy": "S 84%, Ge 15%"}, {"frequency_cm-1": 346, "symmetry": "Eu (⊥ c)", "relative_intensity": 3, "raman_active": false, "kinetic_energy": "S 87%", "motion": "stretches Ge–S"}, {"frequency_cm-1": 346, "symmetry": "Au (∥ c)", "relative_intensity": 10, "raman_active": false, "kinetic_energy": "S 87%", "motion": "stretches Ge–S"}, {"frequency_cm-1": 351, "symmetry": "Eg", "relative_intensity": null, "raman_active": true, "kinetic_energy": "S 87%"}, {"frequency_cm-1": 356, "symmetry": "Eu (⊥ c)", "relative_intensity": 2, "raman_active": false, "kinetic_energy": "S 88%"}, {"frequency_cm-1": 358, "symmetry": "Ag", "relative_intensity": null, "raman_active": true, "kinetic_energy": "S 95%", "motion": "stretches Ge–S"}, {"frequency_cm-1": 362, "symmetry": "Au (∥ c)", "relative_intensity": 2, "raman_active": false, "kinetic_energy": "S 85%", "motion": "stretches Ge–S"}, {"frequency_cm-1": 364, "symmetry": "Eu (⊥ c)", "relative_intensity": 2, "raman_active": false, "kinetic_energy": "S 88%", "motion": "stretches Ge–S"}, {"frequency_cm-1": 365, "symmetry": "Ag", "relative_intensity": null, "raman_active": true, "kinetic_energy": "S 94%", "motion": "stretches Ge–S"}, {"frequency_cm-1": 369, "symmetry": "Eg", "relative_intensity": null, "raman_active": true, "kinetic_energy": "S 91%", "motion": "stretches Ge–S"}, {"frequency_cm-1": 372, "symmetry": "Eg", "relative_intensity": null, "raman_active": true, "kinetic_energy": "S 93%", "motion": "stretches Ge–S"}, {"frequency_cm-1": 384, "symmetry": "Au (∥ c)", "relative_intensity": 8, "raman_active": false, "kinetic_energy": "S 76%, Ge 24%"}]}, "ground_state": {"method": "r²SCAN", "program": "dft", "energy_above_hull_meV_per_atom": 0, "magnetic_order": "none"}, "notes_on_the_results": {"notes": ["The Born charges, as means over directions and each element's atoms, are 3.18 for Ge, −3.59 for Ir and −0.79 for S. A line's dipole needn't follow from the mean Born charges, since their principal values run from 2.52 to 3.98 for Ge and from −1.14 to −0.42 for S."]}, "run_times": {"this_property": ["r²SCAN DFPT Γ-point phonons, permittivity and Born charges with their ground state (32 atoms, 54 k-points, further k-points of its own for the field's response): 12 s on one H100 GPU."]}}